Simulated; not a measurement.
{"formula": "MnAlGe", "space_group": "Pnma", "property": "magnetocrystalline anisotropy and orbital moments", "method": {"name": "r²SCAN with spin–orbit coupling, in the projected form, by second variation, summed by tetrahedra, without the spins' canting", "program": "dft", "known_error": "On 20 ferromagnetic metals in our tests, given their measured structures and orders, it had the measured easy direction for 16 and the anisotropy constant within a factor of two for 10, but another order can reverse its sign. r²SCAN has no unique form for spins that can tilt. On 60 random magnets with small cells, in the DFT code but with smearing, older PAW data and coarser k-meshes, the spin–orbit part in its multicollinear form, which we trust less, differed from the projected form's by a median of 21%, and had the other sign for 6."}, "notes": ["These values belong to the calculated collinear order, which may well not be the real one, and another order would have others.", "The anisotropy is for 0 K, and includes the dipolar energy. We haven't tested the orbital moments against measurements.", "The remaining notes are on the crystal's structure and ground state.", "r²SCAN can give a metal moments that are too large, or that the real one lacks, and can choose the wrong order.", "r²SCAN's large moments on Mn made several metals' volumes over 5% too large in our tests."], "caution": "The crystal's structure or ground state is in some doubt; see the notes after the results.", "values": {"anisotropy_constant_MJ_per_m3": 0.35, "anisotropy_energy_meV_per_magnetic_atom": 0.094, "easy_axis": "a", "hard_axis": "c", "direction_is_clear_of_the_k_point_error": true, "orbital_moments_μB": {"spins along a": {"Mn": 0.019}, "spins along b": {"Mn": 0.017}}}, "measured": ["Measured on MnAlGe (tetragonal, P4/nmm): magnetic anisotropy constant 0.65 MJ/m³.", "Measured on MnAlGe (tetragonal, P4/nmm): magnetic anisotropy constant 0.53 MJ/m³ (single crystal, 298 K, K1, easy axis c, magnetization curves)."], "structure": {"cell": {"a": 5.808, "b": 3.643, "c": 8.214}, "sites": [["Mn", "4c", 0.1203, 0.25, 0.2448], ["Al", "4c", 0.1298, 0.25, 0.5813], ["Ge", "4c", 0.1421, 0.25, 0.9018]], "relaxed_in": "r²SCAN", "starting_structure": "a calculated one from the Alexandria database"}, "ground_state": {"method": "r²SCAN", "program": "dft", "energy_above_hull_meV_per_atom": 136, "magnetic_order": "antiferromagnetic"}, "notes_on_the_results": {"notes": ["In the calculated order, spins are parallel out to 3.64 Å, and opposed in all of the Mn–Mn pairs at 4.63 Å and in none at 4.66 Å. The real crystal's pattern can be another.", "Spin–orbit coupling is added to the collinear state by second variation. In r²SCAN the spin moments within atomic spheres are Mn ±3.11, Al ±0.05, Ge ±0.05 μB.", "The easiest direction is a. Spins along b cost 0.094 meV per magnetic atom more, and along c, the hardest, 0.198. The barrier between the first two is K = 0.345 MJ/m³, to within about 0.033 from the k-points and how they are summed.", "In meV per magnetic atom, the energy along b less that along a is made of +0.059 from spin–orbit coupling in second variation with smearing, +0.002 from removing the smearing and +0.032 from the dipolar fields between the atoms (without a sample's shape). Half the change in each element's spin–orbit energy is Mn +0.004, Al +0.004, Ge +0.051. That splits what two elements cause together equally between them, and would add up to the first part if second order were exact.", "Orbital moments are means over a site's atoms, projected on orthogonalised (Löwdin) atomic orbitals, in second variation, and positive where parallel to the atom's spin.", "The dipolar part is summed over the spin density of the run without spin–orbit coupling. It leaves out each atom's field on itself, taking an atom to be all the points that lie nearest to it. With touching spheres as the atoms, it would be +0.029 meV per magnetic atom, in place of +0.032.", "In its projected form, r²SCAN sees the spin density only along the direction that is being tested, so a tilt of the spins away from that direction has no exchange field. Symmetry lets the spins cant when they lie along some of these directions. The projected form leaves out the energy of that canting, which can exceed the whole anisotropy, and reverse its sign.", "The finest k-mesh has 2,048 points. The directions' energies are summed on it by tetrahedra, which have no smearing but converge more slowly with the k-mesh. The density, the spin and orbital moments and the elements' shares have a Gaussian smearing of 0.1 eV. The PAW data and the cutoff, of 528 eV, are the defaults of the DFT code.", "The remaining notes are on the crystal's structure and ground state.", "Another structure of this formula, a measured one (COD 9008318) in space group P4/nmm, lies 117 meV per atom below the crystal."]}, "run_times": {"this_property": ["r²SCAN single point (12 atoms, 256 k-points, spin-polarised): 54 s on 4 vCPUs (Intel Xeon).", "NumPy and SciPy, dipolar sum over the spin density: 9 s on 4 vCPUs (Intel Xeon).", "r²SCAN single point with force-theorem magnetic anisotropy, continued from the converged state (12 atoms, 256 k-points, 2,048-point k-mesh for the non-self-consistent bands, spin-polarised): 8.7 min on 4 vCPUs (Intel Xeon).", "Together these used 39 vCPU-minutes."]}}